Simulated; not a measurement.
{"formula": "SrIrAl4Si2", "space_group": "P4/mmm", "property": "Bader charges", "method": {"name": "r²SCAN, with Bader's analysis of the density", "program": "our DFT code", "known_error": "In our tests on over 100 crystals, our DFT code's and VASP's mean charges of an element differed by 0.01 e in the median, and by about 0.3 e at most, in perchlorates, where our DFT code's match a calculation with all the electrons."}, "notes": ["A Bader charge is not an oxidation state: in a salt it's usually smaller, and in an alloy it also counts how the atoms share the space.", "Our own script averages the atoms' charges, and gives any maximum of the density on a bond between two like atoms of a non-metal or metalloid to those atoms.", "Electrons between the atoms, as in an electride, count as an atom's unless the density has a maximum there.", "The values leave out spin–orbit coupling."], "structure": {"cell": {"a": 4.215, "c": 8.328}, "sites": [["Sr", "1a", 0, 0, 0], ["Ir", "1b", 0, 0, 0.5], ["Al", "4i", 0, 0.5, 0.3342], ["Si", "2h", 0.5, 0.5, 0.1439]], "relaxed_in": "r²SCAN", "starting_structure": "a calculated one, made by putting other elements into a structure from the Materials Project or the Crystallography Open Database and relaxing it with the learned potential PET-OMat"}, "values": {"mean_charges_e": {"Sr": 1.34, "Ir": -4.88, "Al": 1.87, "Si": -1.96}, "mean_basin_volumes_Å3": {"Sr": 17.9, "Ir": 41.0, "Al": 7.6, "Si": 29.4}}, "ground_state": {"method": "r²SCAN", "program": "our DFT code", "energy_above_hull_meV_per_atom": 0, "magnetic_order": "none"}, "run_times": {"this_property": ["Our DFT code, r²SCAN single point with Bader charges (8 atoms, 576 k-points): 14 s on 4 vCPUs (AMD EPYC)."]}}